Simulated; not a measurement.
{"material": "amorphous Lu₀.₈Ti₀.₂O₁.₆ on Si", "family": "amorphous insulators on silicon, germanium and other cubic channels", "design": {"channel": "Si", "host": "Lu", "guest": "Ti", "share": 0.2, "nitrogen": 0}, "what": "band alignment of amorphous Lu₀.₈Ti₀.₂O₁.₆ and Si(001), as the mean of 10 stacks", "method": "A stack is periodic, with two abrupt interfaces on Si(001), and has no native oxide, interlayer, hydrogen or fixed charge. The insulator has just enough extra anions to take the electrons of the faces' cut bonds. The insulator was melted and quenched between the faces by the learned potential PET-MAD, with every mass set to 25 u, under restraints that keep the channel whole, its back bonds free of anions, the anions apart and the film unpolarised. Then r²SCAN relaxed it for up to about eight steps at one k-point, with the channel's inner planes held, and lined up the two sides by the potentials at their atoms. The insulator's edges are medians over 6 cells of the glass alone, which PET-MAD quenched and r²SCAN relaxed. They are from PBE0 with 1/ε∞ of exact exchange, in one snapshot of PET-MAD's zero-point and 300 K vibrations. The channel's edges are HSE06's at r²SCAN's lattice, with the valence edge raised as spin–orbit coupling raises r²SCAN's. The code is our DFT code, but for the channel's lattice and spin–orbit shift and the glass's ε∞, which are VASP's. The optical permittivity is from r²SCAN in VASP.", "check_against_measurements": {"summary": "This method failed its check, against internal photoemission from one group on 12 channels and photoemission from seven groups on silicon. Between channels, a change in the insulator's conduction edge over the channel's valence edge was 0.68 eV off (root mean square), where 0.5 was allowed and predicting no change gives 0.70. A change of insulator was 0.69 eV off for electrons, against 0.64, and 0.87 for holes, against 0.92. Without silica, both were about twice as far off as predicting no change. Against internal photoemission, the conduction edges of insulators other than silica lay 0.5 eV too low on silicon, on average, and 0.5 eV too high on germanium. Barriers for holes were 0.7 eV too high on average, and Al₂O₃'s and HfO₂'s on silicon 0.9 to 2.3 eV too high. Nine of the alloy channels weren't compared, SiGe among them. The channel's gap, which the barrier for electrons subtracts, is unchecked, as are the density, the permittivity and the bonds.", "properties": {}}, "caveats": ["The potential feels no long-range field, and it sets where the ions near the interface end up, and so the interface's dipole. Melting eight pairs again in r²SCAN moved their mean barriers by up to 0.7 eV, and the standard errors leave that out.", "A stack has a gap if r²SCAN gives it over 0.3 eV at its one k-point. The others are averaged in, and the mean is unsound if they are the majority.", "By our own rule, a cell is partly crystallised if its cations' strongest Bragg peak is over half a perfect crystal's. Glassy ones have 0.15 to 0.4 of it, and some lie between.", "The hybrid's gaps of these glasses can miss those of real films by about 2 eV either way. Silica's is 9.9 eV against a measured 8.9 (Afanas'ev and Stesmans, 2000)."], "against_photoemission": "This very pair wasn't compared. In the check's Lu₂O₃ on Si, the insulator's conduction edge over the channel's valence edge is 0.32 eV below one group's measured value, and the barrier for holes is 0.57 eV above what follows from that group's gap of the insulator. This design may miss by another amount.", "percent_of_stacks_with_a_gap": 90.0, "channel_gap_ev": 1.117, "values": {"electron_barrier_ev": 1.556, "hole_barrier_ev": 2.899, "insulator_gap_ev": 5.571, "density_g_cm3": 8.281, "optical_permittivity": 3.94}, "standard_errors_of_sampling": {"electron_barrier_ev": 0.134, "hole_barrier_ev": 0.115, "insulator_gap_ev": 0.133, "density_g_cm3": 0.065, "optical_permittivity": 0.015}, "standard_deviation_between_stacks_ev": 0.318, "with_the_glass_edges_from": {"r2scan": {"electron_barrier_ev": 0.78, "hole_barrier_ev": 1.741}, "hse06": {"electron_barrier_ev": 1.298, "hole_barrier_ev": 2.588}, "dielectric_dependent_pbe0_at_rest": {"electron_barrier_ev": 1.684, "hole_barrier_ev": 2.989}}, "partly_crystallised_but_counted_with_the_rest": {"stacks": "0 of 10", "cells_of_the_glass": "0 of 6"}, "definitions": "The barrier for holes is the channel's valence edge less the insulator's, and that for electrons is the insulator's conduction edge less the channel's. By our own rule, the glass's valence edge passes over one filled level for every 20 anions, which in oxides usually puts it 0.2 to 0.7 eV under the highest, and with nitrogen can put it further. Its conduction edge passes over up to as many empty levels that are spread over fewer than ten atoms.", "run_times": ["r²SCAN and HSE06 on the channel's crystal in our DFT code (8 atoms): 26 s on 16 vCPUs (Intel Xeon).", "melt, quench and vibrations of the glass with PET-MAD, 6 runs (104 atoms): 2,195 to 2,573 s each on 4 vCPUs (AMD EPYC).", "r²SCAN relaxation of the glass in our DFT code, 6 runs (104 atoms): 209 to 984 s each on 16 vCPUs (AMD EPYC, Intel Xeon).", "levels of the glass in our DFT code, once with HSE06 and twice with dielectric-dependent PBE0, 6 runs (104 atoms): 580 to 1,068 s each on 16 vCPUs (AMD EPYC, Intel Xeon).", "melt and quench of the insulator on the channel with PET-MAD, 10 runs (221 atoms): 484 to 1,333 s each on 16 vCPUs (AMD EPYC, Intel Xeon).", "r²SCAN relaxation of the stack in our DFT code, 10 runs (221 atoms): 164 to 284 s each on 16 vCPUs (AMD EPYC)."]}